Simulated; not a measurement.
{"formula": "LuFe6Ga6", "space_group": "Immm", "property": "magnetic moments under pressure", "method": {"name": "r²SCAN, from cells of slightly less and more volume with the shape and atoms relaxed, at 0 K", "program": "dft", "known_error": "In our tests of r²SCAN on three strongly magnetic metals, the net moment's fall with pressure was within 12% of the measured one in two of them, but three times too small in YFe₂, and in 29 crystals whose d ln m/d ln V was 1 or more, another meta-GGA found no magnetic order in half, and typically differed by a factor of two in the rest."}, "notes": ["The remaining notes are on the crystal's structure and ground state.", "r²SCAN can give a metal moments that are too large, or that the real one lacks, and can choose the wrong order."], "structure": {"cell": {"a": 4.993, "b": 8.493, "c": 8.592}, "sites": [["Lu", "2a", 0, 0, 0], ["Fe", "4h", 0, 0.2579, 0.5], ["Fe", "8k", 0.25, 0.25, 0.25], ["Ga", "4g", 0, 0.3322, 0], ["Ga", "4i", 0, 0, 0.3441], ["Ga", "4j", 0.5, 0, 0.1838]], "relaxed_in": "r²SCAN", "starting_structure": "a calculated one from the Materials Project"}, "values": {"log_moment_slope_with_log_volume": 1.13, "hydrostatic_bulk_modulus_GPa": 127}, "ground_state": {"method": "r²SCAN", "program": "dft", "energy_above_hull_meV_per_atom": 0, "magnetic_order": "ferromagnetic"}, "notes_on_the_results": {"notes": ["With 2% less and more volume (steps of 0.02 in ln V), and the shape and atoms relaxed, in the same magnetic order, the pressure changes by +2.68 and −2.38 GPa, which is a bulk modulus of 127 GPa. Each 1% of volume changes a by 0.33%, b by 0.34% and c by 0.33%.", "The integral of the spin density's size, which is 1.27 μB per atom, changes by −2.21% when squeezed and by +2.30% when stretched, so d ln m/d ln V is 1.13. The net moment changes by −0.169 and +0.188 μB per formula unit."]}, "run_times": {"this_property": ["r²SCAN relaxation in a fixed cell, 6 runs (13 atoms, 500 k-points, spin-polarised): from 30 s (2 steps) to 45 s (4 steps) on 16 vCPUs (AMD EPYC), summing to 3.9 min."]}}